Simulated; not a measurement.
{"formula": "Ca4Bi2O", "space_group": "I4/mmm", "property": "surface energy and band edges", "of": {"face": "(1 1 0)", "termination": "half a plane of Ca, with Ca2Bi2O at 1.67 Å beneath it as cut"}, "method": {"name": "r²SCAN+rVV10 on a slab, with HSE06 for the band edges that are marked so", "program": "dft", "known_error": "In our tests on ten faces, ionisation energies were on average 0.4 eV off in HSE06 and 0.8 in r²SCAN, and up to 1.1 and 1.7 too low (MgO), and seven faces' affinities 0.3 and 0.4 eV off on average, and up to 0.9 and 1.2; the surface energy is untested."}, "notes": ["The cut leaves half of one plane on each side, and a face that ends in a whole plane can have very different values.", "The cut breaks 14.6 Ca–Bi (3.30 to 3.36 Å) and 3.7 Ca–O (2.36 Å) bonds per nm², for the two new faces together.", "The slab is bare and stoichiometric. A learned potential (PET-OMat) chose its cut and starting positions, from which r²SCAN+rVV10 relaxed it, with its middle held. A reconstruction may have been missed.", "The remaining notes are on the crystal's structure and ground state.", "Without spin–orbit coupling, the gap in r²SCAN+rVV10 of a compound of Pb, Bi or Po can be far wider than the real one, as it is in PbTe and Bi₂Te₃.", "With spin–orbit coupling a gap in r²SCAN+rVV10 is usually too narrow, so it needn't be nearer the real one than the gap without."], "values": {"surface_energy_J_per_m2": 0.87, "ionisation_energy_eV": 2.65, "electron_affinity_eV": 1.5, "ionisation_energy_hse06_eV": 2.7, "electron_affinity_hse06_eV": 1.28, "gap_at_face_eV": 1.15, "tensile_surface_stress_averaged_over_directions_N_per_m": 0.5, "outer_atoms_move_out_from_slab_middle_A": {"Ca": -0.27}}, "structure": {"cell": {"a": 4.716, "c": 16.418}, "sites": [["Ca", "4c", 0, 0.5, 0], ["Ca", "4e", 0, 0, 0.1631], ["Bi", "4e", 0, 0, 0.3594], ["O", "2a", 0, 0, 0]], "relaxed_in": "r²SCAN+rVV10", "starting_structure": "a calculated one from the Materials Project", "slab": {"atoms": 42, "thickness_A": 20.0, "surface_cell": {"a": 6.67, "b": 8.86, "gamma": 112.1}}}, "ground_state": {"method": "r²SCAN+rVV10", "program": "dft", "energy_above_hull_meV_per_atom": 0, "magnetic_order": "none"}, "notes_on_the_results": {"notes": ["The values leave out spin–orbit coupling, which takes the crystal's gap from 1.15 to 0.63 eV, and can move both band edges."]}, "run_times": {"this_property": ["The learned potential PET-OMat, first guess at the structure, which DFT may not use (7 atoms): 9 s on 4 vCPUs (Intel Xeon).", "The learned potential PET-OMat, screening and relaxations of candidate slabs, 3 runs (at most 128 atoms): from 34 s (1 face) to 3.6 min (14 faces) on 16 vCPUs, summing to 5.5 min.", "r²SCAN+rVV10 relaxation in a fixed cell (14 atoms, 16 k-points, cell with vacuum, 7 steps): 2.4 min on 4 vCPUs (Intel Xeon).", "r²SCAN+rVV10 relaxation in a fixed cell, 5 runs (cell with vacuum): from 2.0 min (21 atoms, 16 k-points, 5 steps) to 2.5 h (112 atoms, 6 k-points, 16 steps) on 16 vCPUs, summing to 3.0 h.", "r²SCAN+rVV10 single point, 7 runs: from 13 s (7 atoms, 75 k-points) to 3.1 min (28 atoms, 9 k-points, cell with vacuum) on 4 vCPUs (Intel Xeon), summing to 7.1 min.", "r²SCAN+rVV10 single point, 5 runs: from 19 s (14 atoms, 96 k-points) to 24 min (112 atoms, 6 k-points, cell with vacuum) on 16 vCPUs, summing to 31 min.", "r²SCAN+rVV10 single point with band energies, 3 runs (cell with vacuum): from 29 s (21 atoms, 25 k-points, bands at 17 k-points) to 42 min (112 atoms, 6 k-points, bands at 10 k-points) on 16 vCPUs, summing to 46 min.", "r²SCAN+rVV10 single point with band energies, 2 runs (7 atoms, bands at 1 k-point): 10 s (75 k-points) and 12 s (147 k-points) on 4 vCPUs (Intel Xeon).", "HSE06 single point with band energies (7 atoms, 147 k-points, bands at 3 k-points): 57 s on 16 vCPUs (AMD EPYC).", "HSE06 single point, 2 runs (cell with vacuum): 1.9 min (14 atoms, 9 k-points) and 9.1 min (28 atoms, 4 k-points) on 16 vCPUs (Intel Xeon).", "HSE06 single point (70 atoms, 2 k-points, cell with vacuum): 58 min on 32 vCPUs (Intel Xeon).", "Together these used 105 vCPU-hours.", "These runs were for 3 cuts of its faces together."]}}